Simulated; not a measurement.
{"formula": "LaNi2Sn2", "space_group": "P4/nmm", "property": "optical response and colour of a metal", "method": {"name": "r²SCAN", "program": "dft", "known_error": "In our tests on 21 metals, its reflectance near 633 nm missed the measured one by 4 percentage points in the median, but by 19 to 28 in copper, TiN and AuAl₂, and in an earlier test by 38 in VN."}, "notes": ["The spectrum is that of independent particles, without local fields or spin–orbit coupling. The free electrons' damping isn't calculated, but taken as 0.1 eV. The transitions between bands are smeared by 0.1 eV, and their lifetimes, which would smooth peaks and dips, are left out.", "A reflectance is a flat surface's at normal incidence, and the colour is that of its mirror reflection in daylight. They and ε are means over polarisations. The film is free-standing and has that mean ε, and the sunlight is AM1.5G. The sphere is far smaller than the wavelength, and a value for a range is a mean over photon energy. The dip is the lowest clear local minimum from 390 to 750 nm, and its place is only rough.", "r²SCAN misplaces the f levels of La, so the transitions from or to them are unreliable.", "The lowest plasmon is taken as the first energy at which ε₁ rises through zero with an ε₂ under 2, or under 5 if that zero is sharp. The strongest peak of energy loss can lie far higher. Over 8 eV ε₁ often grazes zero, so the plasmon can be many eV wide, and another zero could have counted. Its energy hasn't been tested against measurement."], "values": {"unscreened_plasma_energy_of_free_electrons_eV": 4.34, "least_unscreened_plasma_energy_over_polarisations_eV": 3.82, "polarisation_of_plasmon_and_onset": "across c", "lowest_plasmon_eV": 13.83, "interband_onset_eV": null, "reflectance_percent": {"450 nm": 40, "550 nm": 43, "633 nm": 48, "650 nm": 48}, "permittivity_at_633_nm": {"ε1": -1.2, "ε2": 14}, "dip_in_reflectance": {"wavelength_nm": 410, "reflectance_percent": 35}, "interband_ε2": {"0.5 eV": 55, "0.75 eV": 30, "1 eV": 23, "1.25 eV": 16, "1.5 eV": 15, "2 eV": 13, "3 eV": 9.0, "5 eV": 7.7}, "plasmonic_quality_−ε1/ε2_at_633_nm": 0.09, "colour_CIELAB": {"L*": 72, "a*": 3, "b*": 5, "C*": 6}, "sunlight_absorbed_by_an_opaque_piece_percent": 45, "daylight_through_a_10_nm_film_percent": 38, "width_of_hyperbolic_range_eV": 0.0, "absorption_of_a_small_sphere_in_water_um2_per_um3": {"400 to 700 nm": 19, "700 to 1350 nm": 8.4}, "mean_interband_ε2_from_800_to_2500_nm": 25}, "structure": {"origin_choice": 2, "cell": {"a": 4.469, "c": 10.17}, "sites": [["La", "2c", 0.25, 0.25, 0.2396], ["Ni", "2a", 0.75, 0.25, 0], ["Ni", "2c", 0.25, 0.25, 0.6266], ["Sn", "2b", 0.75, 0.25, 0.5], ["Sn", "2c", 0.25, 0.25, 0.8767]], "relaxed_in": "r²SCAN", "starting_structure": "a calculated one from the Materials Project"}, "ground_state": {"method": "r²SCAN", "program": "dft", "energy_above_hull_meV_per_atom": 0, "magnetic_order": "none"}, "notes_on_the_results": {"notes": ["The free electrons' plasma energy is 4.34 eV (4.6 across c and 3.8 along c). The plasmon is given for light polarised across c, where the crystal conducts best. That polarisation's ε₁ first rises through zero at 2.36 eV, but with an ε₂ of 10 that is too damped to count as a plasmon. The lowest zero that is sharp, or has little loss, is the plasmon at 13.83 eV.", "Up to 8 eV, the mean ε₂ of the transitions between bands has a local peak of 15 at 3.8 eV. For light polarised across c, the ε₂ of the transitions between bands is already over 1 at 0.3 eV, the lowest energy that is looked at, so no onset is given. A clear window, in which it stays under 1 just above the plasmon, is looked for only where the plasmon lies under 5 eV.", "At 633 nm, by axis, ε is −2.6 + 16i across c and 1.7 + 8.4i along c. Depending on the polarisation, it reflects 54% across c and 36% along c, a contrast of 18 points.", "Between 0.5 and 5 eV, a small sphere of it in water absorbs with its most prominent peak at 2.88 eV, where its cross-section for each volume is 24 μm² per μm³ and ε is 1.7 + 9.0i for the polarisation that absorbs most. By 5 eV that cross-section has risen further, to 66. The sphere's plasmon needs ε₁ near −3.5 and a small ε₂.", "From 1.83 eV to 2.35 eV, ε₁ is negative for one polarisation and positive for another, and that is the widest of several such stretches. But to count as hyperbolic it has to be larger in size than ε₂ in both, and no such range is 0.05 eV wide. Within that stretch it comes nearest at 2.08 eV, where ε is −3.2 + 14i across c and 3.1 + 8.6i along c."]}, "run_times": {"this_property": ["r²SCAN single point with independent-particle optics (10 atoms, 294 k-points, 103 empty bands): 32 min on 4 vCPUs (AMD EPYC)."]}}